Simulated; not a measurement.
{"formula": "CeCuPb", "space_group": "P6_3/mmc", "property": "a calculation that gave no result", "of": {"calculation": "harmonic phonons", "settings": {"functional": "r2SCAN", "listed": true, "wide": true}}, "method": {"name": "harmonic phonons, for the crystal as relaxed in r²SCAN", "program": "dft"}, "notes": ["The remaining notes are on the crystal's structure and ground state.", "r²SCAN leaves the 4f electron of trivalent Ce at the Fermi level, which can make an insulator a metal. A partly filled 4f shell has several states in r²SCAN, and a calculation can end in one that is up to 0.1 eV per atom above the lowest.", "r²SCAN can give a metal moments that are too large, or that the real one lacks, and can choose the wrong order."], "caution": "Some of these results are doubtful; see the notes after them.", "structure": {"cell": {"a": 4.617, "c": 8.194}, "sites": [["Ce", "2a", 0, 0, 0], ["Cu", "2c", "1/3", "2/3", 0.25], ["Pb", "2d", "1/3", "2/3", 0.75]], "relaxed_in": "r²SCAN", "starting_structure": "a calculated one from the Open Quantum Materials Database"}, "ground_state": {"method": "r²SCAN", "program": "dft", "energy_above_hull_meV_per_atom": 45, "magnetic_order": "antiferromagnetic", "kind_of_order_is_decided_in_this_method": false}, "notes_on_the_results": {"notes": ["The spectrum isn't settled, since shifts of the atoms by about 0.003 Å changed the energy or the moments by more than harmonic forces allow.", "The remaining notes are on the crystal's structure and ground state.", "The crystal lies 45 meV per atom above another structure of this formula, one from OQMD in space group F-43m.", "The magnetic order is undecided, since the lowest states are too close to rank with confidence.", "Spin–orbit coupling takes the ground state's density of states at the Fermi level from 0.13 to 0.15 per eV per atom."]}, "run_times": {"this_calculation": ["r²SCAN single point, 9 runs (12 atoms, 384 k-points, spin-polarised): 2.7 to 19 min each on 16 vCPUs (Intel Xeon), summing to 1.9 h.", "r²SCAN single point, with its SCF unconverged (12 atoms, 384 k-points, spin-polarised): 26 min on 16 vCPUs (Intel Xeon).", "Together these used 37 vCPU-hours."]}}